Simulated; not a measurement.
{"formula": "Ti2CoPd", "space_group": "P4/mmm", "property": "surface energy and work function", "of": {"face": "(0 0 1)", "terminations": ["Ti, with Co at 1.45 Å beneath it as cut", "Pd, with Ti at 1.67 Å beneath it as cut"]}, "method": {"name": "r²SCAN on a slab", "program": "dft", "known_error": "In our r²SCAN tests on four faces of Fe and Ni, work functions were 0.25 to 1.0 eV too low, and Fe's mean surface energy matched measurement; other magnets' are untested."}, "notes": ["The slab was started in the crystal's magnetic order, and no other was tried at the face.", "The surface stress is rough: in our test on one face of a metal, it went from 0.8 to 1.9 N/m with the mesh and the thickness.", "The moments are sizes, for each element's outermost atoms, however deep those lie. Each is within a sphere whose radius is about 0.4 of its atom's shortest bond, so a change in that bond at the face changes the value by that alone.", "The cut breaks 42.8 Ti–Pd (2.73 Å), 10.7 Co–Pd (3.12 Å) and 10.7 Ti–Ti (3.34 Å) bonds per nm², for the two new faces together.", "The slab's two sides differ, so its energy and stress are their means, and any pair of numbers is in the order of the terminations.", "The slab is bare and stoichiometric. A learned potential (PET-OMat) chose its cut and starting positions, from which r²SCAN relaxed it, with its middle held. A reconstruction may have been missed, and no other thickness was tried.", "The remaining notes are on the crystal's structure and ground state.", "r²SCAN puts the magnetic metals Cr, Fe and Co too low in energy beside many of their compounds, so one that has been made can seem unstable, most of all where that element is among its competing phases.", "r²SCAN can give a metal moments that are too large, or that the real one lacks, and can choose the wrong order."], "caution": "The crystal's structure or ground state is in some doubt; see the notes after the results.", "structure": {"cell": {"a": 3.056, "c": 6.241}, "sites": [["Ti", "2g", 0, 0, 0.2328], ["Co", "1c", 0.5, 0.5, 0], ["Pd", "1d", 0.5, 0.5, 0.5]], "relaxed_in": "r²SCAN", "starting_structure": "a calculated one from the Alexandria database", "slab": {"atoms": 8, "thickness_A": 12.5, "surface_cell": {"a": 3.06, "b": 3.06, "gamma": 90.0}}}, "values": {"mean_surface_energy_J_per_m2": 1.87, "work_function_eV": [3.86, 4.43], "mean_tensile_surface_stress_averaged_over_directions_N_per_m": 2.2, "outer_atoms_move_out_from_slab_middle_A": [{"Ti": -0.04}, {"Pd": -0.15}], "moment_within_spheres_of_topmost_atoms_μB": [{"Co": 1.49}, {"Co": 1.61}], "their_moment_within_spheres_in_the_crystal_μB": [{"Co": 1.61}, {"Co": 1.61}]}, "ground_state": {"method": "r²SCAN", "program": "dft", "energy_above_hull_meV_per_atom": 45, "magnetic_order": "antiferromagnetic"}, "notes_on_the_results": {"notes": ["The remaining notes are on the crystal's structure and ground state.", "The crystal's relaxation moved far from the starting structure."]}, "run_times": {"this_property": ["The learned potential PET-OMat, first guess at the structure, which DFT may not use (8 atoms): 7 s on 4 vCPUs (Intel Xeon).", "The learned potential PET-OMat, screening and relaxations of candidate slabs, 3 runs (at most 96 atoms): from 25 s (1 face) to 3.2 min (14 faces) on 16 vCPUs, summing to 4.4 min.", "r²SCAN relaxation in a fixed cell, 5 runs (spin-polarised, cell with vacuum): from 22 s (8 atoms, 144 k-points, 6 steps) to 4.9 min (40 atoms, 36 k-points, 8 steps) on 16 vCPUs (AMD EPYC), summing to 14 min.", "r²SCAN single point, 7 runs (spin-polarised): from 19 s (8 atoms, 1,944 k-points) to 3.2 min (40 atoms, 90 k-points, cell with vacuum) on 16 vCPUs (AMD EPYC), summing to 12 min.", "r²SCAN single point (8 atoms, 324 k-points, spin-polarised, cell with vacuum): 52 s on 4 vCPUs (AMD EPYC).", "Together these used 8.2 vCPU-hours.", "These runs were for 5 cuts of its faces together."]}}